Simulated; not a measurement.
{"formula": "Rb2WBr4Cl2", "space_group": "C2/m", "property": "effective masses", "method": {"name": "r²SCAN+U+rVV10 without spin–orbit coupling or phonons, as the bare bands' conductivity masses, averaged over each edge's carriers at 300 K", "program": "The DFT code and BoltzTraP2 26.3.1"}, "notes": ["A carrier's mass is the harmonic mean over directions.", "The distance to the next band is the least at one k-point, among the states within 0.1 eV of the edge.", "The masses are averaged over magnetic domains.", "Spin–orbit coupling on its heavy atoms can change the masses markedly.", "The moments are held in their order, which a real crystal may have lost at 300 K. Another order, even of nearly the same energy, can halve or double a heavy mass.", "These masses can depend strongly on the U, and with the same U two codes differed by a quarter in one of our tests. Real carriers in such a crystal may hop as small polarons, which are left out.", "The remaining notes are on the crystal's structure and ground state.", "The magnetic orders were compared without spin–orbit coupling, which is strong on W, and can change which is lowest.", "r²SCAN+U+rVV10 can choose the wrong magnetic order, or give one to a crystal that really has none."], "caution": "Some of these results are doubtful; see the notes after them.", "values": {"electron_mass_mₑ": 4.7, "electron_masses_by_direction_mₑ": {"at 2° from c": 2.2, "at 2° from the normal to the bc plane": 6.9, "along b": 19}, "electron_density_of_states_mass_mₑ": 4.2, "effective_density_of_conduction_states_at_300_K_per_cm3": 2.2e+20, "distance_to_the_next_conduction_band_of_its_spin_eV": 1.01, "hole_mass_mₑ": 2.7, "hole_masses_by_direction_mₑ": {"at 16° from c": 1.6, "at 16° from the normal to the bc plane": 2.9, "along b": 7.3}, "hole_density_of_states_mass_mₑ": 2.6, "effective_density_of_valence_states_at_300_K_per_cm3": 1e+20, "distance_to_the_next_valence_band_of_its_spin_eV": 0.14}, "structure": {"cell": {"a": 12.403, "b": 7.314, "c": 6.109, "beta": 97.67}, "sites": [["Rb", "4i", 0.3458, 0, 0.2283], ["W", "2a", 0, 0, 0], ["Br", "8j", 0.0976, 0.2484, 0.2501], ["Cl", "4i", 0.1466, 0, 0.789]], "relaxed_in": "r²SCAN+U+rVV10 (U = 3 eV on W)", "starting_structure": "a calculated one from the Alexandria database"}, "ground_state": {"method": "r²SCAN+U+rVV10", "program": "dft", "energy_above_hull_meV_per_atom": 24, "magnetic_order": "antiferromagnetic"}, "notes_on_the_results": {"notes": ["The magnetic cell is twice as large as the crystal's primitive cell. That folds the bands, so the next band can be the same one, brought from another wavevector.", "The remaining notes are on the crystal's structure and ground state.", "The gap in r²SCAN+U+rVV10 may be too narrow, but a U on Mo or W can also open a gap in a crystal that is really a metal."], "on_the_method": {"known_error": "We have no test on magnets or on bands as narrow as its electrons', whose masses depend strongly on the functional and the U, and whose real carriers often hop as small polarons."}}, "run_times": {"this_property": ["r²SCAN+U+rVV10 single point with band energies, 5 runs (18 atoms, 108 k-points, spin-polarised): from 23 s (bands at 20 k-points) to 89 s (bands at 320 k-points) on 16 vCPUs, summing to 4.4 min.", "BoltzTraP2, band interpolation and Boltzmann transport (18 atoms, 6 bands, 325 irreducible k-points): 4 s on 4 vCPUs (Intel Xeon).", "Together these used 71 vCPU-minutes."]}}